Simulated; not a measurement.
{"formula": "Sc6SnAs2Se3", "space_group": "C2/m", "property": "orbital make-up of the electronic states", "method": {"name": "r²SCAN, with Löwdin's projections of the states", "program": "our DFT code", "known_error": "In our tests on 61 crystals, our DFT code and VASP agreed within 0.05 eV on a centre and 1 point on a share nine times in ten, but another choice of orbitals often changes a share by 10 to 60% of itself, and typically moves a centre by 0.1 eV, or by 0.3 for an early metal's d and 0.7 for a metal's p."}, "notes": ["Our DFT code projects the states on free atoms' orbitals, made orthogonal by Löwdin's method, and our own script averages over energy, so counts and shares are approximate.", "A shell's centre is the mean energy of the middle 80% of its filled states, over all its element's atoms, and its marks are the means around their 10% and 90% points. Its count includes its share of the bonds, so a formally empty shell has one too.", "Energies are from the Fermi level, and states are counted down to −17 eV. A shell may have gaps between its marks, so its centre is a mean and needn't be a level. Weight in a distant band can pull a mark far out, and the centre too.", "Densities of states are of both spins, and are converged to about 5%, except beside narrow peaks and in dips. Those at the Fermi level are averaged over about 0.1 eV, so beside a steep edge they take in its tail.", "The rest of the states lies in shells that aren't named, such as most elements' outer s, or in no orbital, as between the atoms. Most metals' empty p shells aren't projected on, so their neighbours' counts and shares take in part of that weight.", "The d shell of Sc is wide enough to take in part of the neighbours' states, so its weight in the filled states and at the Fermi level can be too high.", "These states are calculated without spin–orbit coupling, which would split Se 4p and Sn 5p."], "structure": {"cell": {"a": 17.133, "b": 3.902, "c": 7.888, "beta": 103.53}, "sites": [["Sc", "4i", 0.1696, 0, 0.0956], ["Sc", "4i", 0.1717, 0, 0.576], ["Sc", "4i", 0.4968, 0, 0.7408], ["Sn", "2a", 0, 0, 0], ["As", "4i", 0.3329, 0, 0.6652], ["Se", "2c", 0, 0, 0.5], ["Se", "4i", 0.3337, 0, 0.1685]], "relaxed_in": "r²SCAN", "starting_structure": "a calculated one from the Alexandria database"}, "values": {"filled_shells": {"Sc 3d": {"electrons_per_atom": 1.8, "centre_eV": -3.0, "lower_mark_eV": null, "upper_mark_eV": -0.4}, "Sn 5s": {"electrons_per_atom": 1.4, "centre_eV": -7.73, "lower_mark_eV": -8.3, "upper_mark_eV": -5.4}, "Sn 5p": {"electrons_per_atom": 3.3, "centre_eV": -2.06, "lower_mark_eV": -4.8, "upper_mark_eV": -1.0}, "As 4s": {"electrons_per_atom": 1.6, "centre_eV": -11.58, "lower_mark_eV": -12.0, "upper_mark_eV": -10.7}, "As 4p": {"electrons_per_atom": 4.1, "centre_eV": -3.43, "lower_mark_eV": -5.2, "upper_mark_eV": -2.3}, "Se 4p": {"electrons_per_atom": 4.8, "centre_eV": -4.82, "lower_mark_eV": -6.0, "upper_mark_eV": -3.4}}, "states_at_the_fermi_level_per_eV_per_atom": 0.37, "mean_states_per_eV_per_atom_in_ranges_from_the_fermi_level": {"−1.5 to 0 eV": 0.25, "−0.3 to 0 eV": 0.29, "0 to 0.3 eV": 0.42, "0 to 1.5 eV": 0.88}, "shares_at_the_fermi_level_percent": {"Sc 3d": 83, "Sn 5p": 5, "Se 4p": 4, "As 4p": 2, "the rest": 5}, "states_at_the_fermi_level_per_eV_per_atom_of_its_element": {"Sc 3d": 0.62, "Sn 5s": 0.003, "Sn 5p": 0.22, "As 4s": 0.003, "As 4p": 0.055, "Se 4p": 0.064}}, "ground_state": {"method": "r²SCAN", "program": "our DFT code", "energy_above_hull_meV_per_atom": 37, "magnetic_order": "none"}, "notes_on_the_results": {"notes": ["Part of Sc 3d lies far down, among the s bands, which pull its lower mark down to −7.7 eV, so that isn't given as a value.", "Within 1.5 eV of the Fermi level the density of states, per eV and atom and averaged over about 0.1 eV, is highest (1.78) at the upper end of that range. Within 1.5 eV of the Fermi level it is lowest (0.17) at −1.00 eV."]}, "run_times": {"this_property": ["Our DFT code, r²SCAN single point with density of states (12 atoms, 405 k-points, 2,601-point k-mesh for the density of states): 94 s on 16 vCPUs (AMD EPYC)."]}}